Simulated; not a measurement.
{"formula": "Sm2Tc2O7", "space_group": "Fd-3m", "property": "dielectric response", "method": {"name": "r²SCAN finite displacements for the vibrations and the Born charges, by forces and Berry phases, and HSE06 perturbation theory for the electronic permittivity, at 0 K, in its magnetic order and averaged over that order's domains", "program": "our DFT code", "known_error": "In our tests of this method on magnetic insulators in which HSE06 gave a value, most of them with a U, the electronic permittivity was typically 5% from the measured one (12 crystals, whose mean errors reached 10%), and the static one typically 7% (15, many measured at room temperature, whose mean errors reached 21%), but no tested crystal had 4f in the core or had a moment on a 4d or 5d metal."}, "notes": ["The indices and the reflectance, at normal incidence, hold well below the gap and above the vibrations, and the polarisability is by Clausius and Mossotti's relation.", "Tensors have x along a and y in the plane of a and b, and a Born tensor is that of the atom at its site's listed position, with a row for each direction of the field. An element's sites are numbered in the structure's order.", "The listed frequencies are harmonic, at Γ and transverse, with each degenerate set given once. Stability away from Γ wasn't calculated.", "The remaining notes are on the crystal's structure and ground state.", "Sm is calculated as trivalent, with its 4f electrons held in the core, so their moment and levels are left out. Its PAW file is pslibrary's, regenerated with an added f projector that was set by agreement with VASP.", "Sm's empty 4f level may really lie below the conduction band, and narrow the gap.", "r²SCAN can choose the wrong magnetic order, or give one to a crystal that really has none."], "caution": "Some of these results are doubtful; see the notes after them.", "structure": {"origin_choice": 2, "cell": {"a": 10.357}, "sites": [["Sm", "16c", 0, 0, 0], ["Tc", "16d", 0.5, 0.5, 0.5], ["O", "8a", 0.125, 0.125, 0.125], ["O", "48f", 0.4174, 0.125, 0.125]], "relaxed_in": "r²SCAN", "starting_structure": "a calculated one from the Materials Project"}, "values": {"static_permittivity": 20.4, "electronic_permittivity": 5.31, "ionic_permittivity": 15.1, "refractive_index": 2.31, "principal_refractive_indices": [2.305, 2.305, 2.305], "birefringence": 0.0, "reflectance_below_the_gap": 0.156, "electronic_polarisability_Å3_per_formula_unit": 19.6, "static_permittivity_tensor": [[20.4, 0, 0], [0, 20.4, 0], [0, 0, 20.4]], "electronic_permittivity_tensor": [[5.31, 0, 0], [0, 5.31, 0], [0, 0, 5.31]], "born_charges_e": [{"site": "Sm", "mean": 4.08, "tensor": [[4.08, 0.07, 0.07], [0.07, 4.08, 0.07], [0.07, 0.07, 4.08]]}, {"site": "Tc", "mean": 5.37, "tensor": [[5.37, -0.36, -0.36], [-0.36, 5.37, -0.36], [-0.36, -0.36, 5.37]]}, {"site": "O1", "mean": -2.79}, {"site": "O2", "mean": -2.69, "tensor": [[-2.15, 0, 0], [0, -2.95, -1.36], [0, -1.36, -2.95]]}], "infrared_active_frequencies_cm-1": [111, 140, 229, 295, 383, 439, 514], "permittivity_that_each_adds": [4.28, 1.07, 1.51, 0.01, 5.88, 0.34, 1.98], "other_optical_frequencies_cm-1": [54, 95, 180, 200, 254, 257, 290, 310, 323, 348, 370, 420, 421, 483, 569, 573, 610, 722], "highest_polar_longitudinal_frequency_cm-1": 702}, "ground_state": {"method": "r²SCAN", "program": "our DFT code", "energy_above_hull_meV_per_atom": 0, "magnetic_order_without_4f_moments": "antiferromagnetic"}, "notes_on_the_results": {"notes": ["Perturbation theory here doesn't take r²SCAN with spin, so the electronic permittivity is HSE06's, on the same structure. The field's k-mesh was a little too coarse. So HSE06's response is corrected by half of the change that PBEsol+U shows from that mesh to a converged one, since HSE06's electronic permittivity changed by about that share in our tests. Uncorrected, the mean electronic permittivity is 5.24.", "Of the 15.1 that the ions add to the mean permittivity, 5.88 comes from the vibration at 383 cm⁻¹ (kinetic energy 58% O and 35% Tc), 4.28 from that at 111 cm⁻¹ (45% Tc, 44% Sm and 11% O) and 1.98 from that at 514 cm⁻¹ (90% O). The polar vibrations' mean frequency, weighted by what each adds and taken over inverse squares, is 177 cm⁻¹.", "The lowest optical vibration's kinetic energy is 99% Sm, and the highest one's 100% O.", "Where the gap without exact exchange is narrow or closed, as it is here, HSE06's electronic permittivity can be far off.", "The structure's symmetry forbids piezoelectricity.", "For comparison, the crystal was relaxed again and calculated wholly in PBEsol, with a U of 3.5 eV on Tc. Its volume there is 1.0% smaller. Its gap on the k-mesh is then 2.23 eV. That gives a mean electronic permittivity of 5.99 and a static one of 19.1, with the lowest vibration at 58 cm⁻¹. That relaxation, and any run in PBEsol with phonons or Berry phases, count in this record's times, but not in its values.", "The remaining notes are on the crystal's structure and ground state.", "In its magnetic order, a distortion shifts atoms by up to 0.02 Å, which is averaged out in the structure that is given.", "Without a U, the gap in r²SCAN of a compound with moments on an open d shell can be several times too narrow."]}, "run_times": {"this_property": ["Our DFT code, r²SCAN finite-difference Γ-point phonons with their ground state (44 atoms, 36 k-points, spin-polarised): 25 min on 16 vCPUs (AMD EPYC).", "Our DFT code, r²SCAN single point with Berry-phase polarisation, 18 runs (44 atoms, 48 k-points, spin-polarised): 28 s to 4.2 min each on 16 vCPUs, summing to 30 min.", "Our DFT code, HSE06 single point (44 atoms, 8 k-points, spin-polarised): 5.3 min on 16 vCPUs (AMD EPYC).", "Our DFT code, HSE06 DFPT permittivity and Born charges with their ground state (44 atoms, 8 k-points, spin-polarised): 54 min on 32 vCPUs (Intel Xeon).", "Our DFT code, PBEsol+U single point (44 atoms, 36 k-points, spin-polarised): 75 s on 4 vCPUs (AMD EPYC).", "Our DFT code, PBEsol+U single point, 2 runs (44 atoms, 72 k-points, spin-polarised): 36 to 50 s each on 16 vCPUs (AMD EPYC).", "Our DFT code, PBEsol+U single point with band energies, 4 runs (44 atoms, 72 k-points, spin-polarised): from 51 s (bands at 6 k-points) to 2.4 min (bands at 29 k-points) on 16 vCPUs (AMD EPYC), summing to 5.8 min.", "Our DFT code, PBEsol+U DFPT permittivity and Born charges with their ground state (44 atoms, 8 k-points, spin-polarised): 2.4 min on 16 vCPUs (AMD EPYC).", "Our DFT code, PBEsol+U DFPT permittivity and Born charges with their ground state (44 atoms, 36 k-points, 144-point k-mesh for the field's response in a reduced basis, spin-polarised): 16 min on 32 vCPUs (Intel Xeon).", "Our DFT code, PBEsol+U relaxation (44 atoms, 36 k-points, spin-polarised, 8 steps): 2.5 min on 16 vCPUs (AMD EPYC).", "Our DFT code, PBEsol+U DFPT Γ-point phonons, permittivity and Born charges with their ground state (44 atoms, 36 k-points, 144-point k-mesh for the field's response in a reduced basis, spin-polarised): 1.7 h on 32 vCPUs (Intel Xeon).", "Together these used 112 vCPU-hours."]}}